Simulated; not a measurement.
{"material": "amorphous B₄₄H₃₀N₂₆ at 2.040 g/cm³", "family": "covalent amorphous films", "design": {"base": "B", "second": "N", "second_percent": 26, "third": "H", "third_percent": 30, "fourth": null, "fourth_percent": 0, "packing": 77}, "nominal_atomic_percent": {"B": 44.0, "H": 30.0, "N": 26.0}, "method": "One cell of this glass, which learned potentials quenched from the melt and DFT then relaxed. One cell's values scatter about the glass's. Springs hindered gas molecules from forming while it was hot, and where there is Si they also hinder any O from bonding to C or H. The density is an input. So fast a quench leaves far more dangling bonds than a real film has, and the composition may really crystallise or unmix. VASP then calculated the cells in r²SCAN+rVV10 at one k-point, without spin. A cell counts as relaxed if no force is over 0.15 eV/Å. A learned potential proposes how the ions follow a strain or a field, and directions in which it slides are pinned. That can leave one cell's modulus a fifth too high. The moduli are Voigt's averages, an upper bound. Neighbours are counted within 0.4 Å of the sum of their covalent radii but not across four-membered rings, and their means are over the atoms other than hydrogen. The mean bond length averages each kind of bond's median, and leaves out bonds to hydrogen. The formation energy is from the elements' crystals and molecules, whose runs had their own cutoff and k-meshes, with no correction. The electrons' responses are plain r²SCAN's. The spectrum is of independent electrons on a finer mesh, with the empty bands raised by HSE06's shift. The index is at 633 nm, from ε∞ in a finite field, with that spectrum's dispersion. A defect's absorption can pull a cell's index below √ε∞.", "check_against_measurements": {"summary": "Against measurements on deposited films, at their measured densities, this method's mean error, and its root-mean-square error in a change, were: Young's modulus 15% high and 31% (9 cases, and 4 with no value); index 31% high and 76% (10 cases, and 7 with no value); dielectric constant κ 4% low and 23% (13 cases, and 1 with no value). Over amorphous materials of all sorts, they were 1% high and 2% for 50 bond lengths, and 1% high and 13% for 53 coordination numbers. The index did no better than predicting no change. No formation energy or thermal conductivity was compared.", "properties": {"Young's modulus": {"bar": "missed, with an error in a change of 31%, against a bar of 22% and 143% for predicting no change", "least_change_taken_as_resolved": "37%"}, "dielectric constant κ": {"bar": "missed, with an error in a change of 23%, against a bar of 15% and 40% for predicting no change", "least_change_taken_as_resolved": "27%"}, "mean bond length": {"bar": "missed, with an error in a change of 2.7% among films, against a bar of 2% and 22% for predicting no change", "least_change_taken_as_resolved": "4%"}, "mean coordination number": {"bar": "missed, with an error in a change of 13% (15% among films), against a bar of 10% and 69% for predicting no change", "least_change_taken_as_resolved": "17%"}}, "failed": {"refractive index": "an error in a change of 76%, against a bar of 3.5% and 18% for predicting no change"}}, "atoms_in_the_cell": {"B": 55, "H": 37, "N": 32}, "density_g_per_cm3": 2.04, "youngs_modulus_gpa": 165.042, "mean_coordination": 3.977, "mean_bond_length_angstrom": 1.579, "formation_energy_ev_per_atom": -0.475, "pressure_gpa": 7.293, "bulk_modulus_gpa": 118.605, "shear_modulus_gpa": 65.076, "failures": [], "structure_from_the_learned_potential": {"cubic_cell_side_angstrom": 9.58, "positions_angstrom": {"B": [[6.428, 1.308, 4.406], [1.234, 1.743, 1.74], [1.315, 0.344, 3.968], [0.722, 0.015, 2.324], [4.821, 8.611, 7.738], [5.542, 3.358, 0.767], [9.092, 5.809, 5.213], [0.496, 1.763, 4.391], [7.881, 4.087, 6.464], [8.662, 1.86, 3.333], [0.078, 6.944, 1.167], [4.161, 4.069, 0.169], [8.151, 2.696, 0.089], [2.934, 0.066, 4.154], [9.256, 0.262, 3.751], [5.076, 1.593, 2.347], [0.455, 4.895, 7.3], [3.573, 2.535, 6.73], [1.74, 3.752, 9.086], [5.494, 3.318, 5.584], [5.526, 5.061, 0.407], [2.694, 2.226, 1.033], [8.28, 3.926, 1.236], [5.606, 8.396, 0.518], [8.602, 0.579, 2.13], [7.342, 8.132, 1.384], [1.589, 6.294, 8.91], [3.355, 7.27, 3.73], [4.364, 4.792, 3.722], [6.3, 3.785, 8.0], [1.946, 1.777, 3.37], [5.171, 8.92, 3.371], [1.777, 6.542, 5.711], [5.649, 6.659, 2.544], [1.344, 1.3, 9.533], [9.071, 2.29, 1.689], [3.311, 7.877, 9.561], [0.536, 2.83, 3.017], [6.57, 3.383, 3.094], [6.753, 5.262, 4.544], [6.326, 9.034, 5.933], [4.857, 4.7, 8.306], [3.964, 4.078, 6.19], [9.122, 2.724, 8.217], [3.561, 6.454, 7.45], [7.246, 8.359, 8.224], [4.961, 2.93, 8.699], [5.664, 6.825, 4.593], [0.107, 0.829, 0.916], [8.168, 6.752, 3.126], [6.997, 4.132, 0.078], [6.51, 5.324, 8.597], [0.24, 8.019, 8.281], [0.986, 6.573, 3.421], [7.097, 1.63, 6.903]], "H": [[5.523, 5.894, 1.465], [4.023, 9.215, 7.071], [2.985, 3.457, 4.51], [2.028, 6.275, 1.641], [0.72, 3.988, 3.148], [1.253, 8.652, 1.883], [2.588, 6.99, 6.502], [3.993, 4.37, 2.679], [1.806, 9.156, 4.845], [3.54, 0.62, 4.998], [5.722, 6.171, 5.604], [2.803, 8.08, 1.028], [2.167, 0.497, 9.183], [8.665, 9.038, 4.384], [6.437, 1.272, 7.823], [3.419, 0.4, 1.756], [1.58, 2.292, 7.7], [8.64, 8.587, 6.733], [9.118, 4.737, 1.355], [7.482, 4.119, 2.426], [1.176, 8.406, 7.645], [8.675, 0.691, 7.96], [3.823, 1.13, 8.239], [5.701, 2.275, 9.481], [4.68, 8.389, 5.274], [4.303, 0.9, 0.523], [7.016, 6.247, 8.086], [2.766, 1.905, 6.117], [9.202, 1.354, 6.568], [0.488, 2.276, 5.459], [2.975, 2.346, 3.544], [7.715, 2.894, 4.747], [7.397, 1.773, 0.143], [2.499, 4.932, 4.785], [4.346, 7.315, 7.095], [7.524, 0.041, 1.978], [5.251, 2.223, 5.117]], "N": [[4.076, 2.055, 7.931], [3.895, 1.24, 1.405], [6.934, 8.427, 0.045], [8.568, 8.305, 7.703], [3.652, 8.613, 3.404], [2.078, 6.812, 4.335], [6.803, 6.378, 3.534], [6.188, 8.502, 7.272], [1.335, 4.944, 8.453], [9.029, 3.913, 7.269], [6.805, 0.72, 5.671], [8.598, 1.519, 7.375], [2.802, 3.546, 0.474], [5.828, 8.088, 2.039], [5.546, 0.745, 3.384], [0.476, 7.129, 9.387], [0.617, 5.813, 6.148], [4.529, 8.533, 9.198], [4.015, 5.138, 7.186], [9.248, 6.488, 3.976], [7.875, 5.086, 5.426], [2.87, 6.848, 8.703], [3.335, 4.369, 4.82], [5.601, 8.301, 4.813], [5.708, 2.78, 2.081], [8.383, 7.262, 1.812], [7.381, 2.394, 3.928], [4.516, 6.358, 3.595], [1.063, 2.491, 8.572], [5.774, 4.212, 4.226], [6.718, 3.177, 6.614], [1.107, 6.402, 2.032]]}}, "structure_relaxed_by_dft": {"cubic_cell_side_angstrom": 9.58, "positions_angstrom": {"B": [[6.354, 1.432, 4.463], [1.249, 1.736, 1.716], [1.261, 0.301, 4.056], [0.72, 0.051, 2.367], [4.78, 8.549, 7.744], [5.516, 3.505, 0.87], [9.148, 5.821, 5.223], [0.468, 1.8, 4.405], [7.921, 4.109, 6.461], [8.66, 1.915, 3.346], [0.076, 6.925, 1.147], [4.171, 3.979, 0.144], [8.03, 2.701, 0.056], [2.941, 0.09, 4.206], [9.212, 0.301, 3.793], [5.076, 1.659, 2.374], [0.494, 4.891, 7.304], [3.324, 2.512, 6.762], [1.741, 3.709, 9.09], [5.556, 3.403, 5.575], [5.502, 5.099, 0.306], [2.737, 2.234, 1.088], [8.257, 3.918, 1.235], [5.583, 8.433, 0.531], [8.571, 0.649, 2.155], [7.308, 8.066, 1.358], [1.613, 6.246, 8.934], [3.366, 7.292, 3.73], [4.42, 4.84, 3.696], [6.266, 3.686, 8.004], [1.915, 1.654, 3.375], [5.169, 8.981, 3.408], [1.819, 6.582, 5.713], [5.669, 6.688, 2.563], [1.265, 1.243, 9.488], [9.063, 2.328, 1.692], [3.328, 7.842, 0.029], [0.591, 2.822, 2.99], [6.596, 3.436, 3.122], [6.814, 5.321, 4.55], [6.318, 9.095, 5.959], [4.806, 4.593, 8.263], [3.977, 3.93, 6.115], [9.091, 2.736, 8.238], [3.67, 6.335, 7.594], [7.22, 8.394, 8.224], [5.019, 2.678, 8.699], [5.681, 6.894, 4.628], [0.104, 0.82, 0.952], [8.198, 6.794, 3.148], [6.949, 4.113, 0.048], [6.431, 5.307, 8.533], [0.222, 7.963, 8.249], [1.019, 6.547, 3.403], [7.142, 1.656, 6.871]], "H": [[5.602, 5.891, 1.556], [3.954, 9.123, 7.068], [3.065, 3.415, 4.334], [2.044, 6.276, 1.61], [0.874, 3.966, 3.121], [1.312, 8.687, 1.998], [2.58, 7.106, 6.472], [4.111, 4.468, 2.611], [1.751, 9.066, 4.843], [3.482, 0.624, 5.114], [5.76, 6.217, 5.638], [2.828, 8.038, 1.087], [2.142, 0.484, 9.176], [8.593, 9.066, 4.383], [6.516, 1.285, 7.801], [3.582, 0.365, 1.542], [1.509, 2.249, 7.702], [8.627, 8.609, 6.739], [9.081, 4.76, 1.341], [7.52, 4.162, 2.405], [1.163, 8.287, 7.576], [8.703, 0.691, 7.888], [3.646, 1.094, 8.232], [5.605, 1.734, 9.261], [4.669, 8.442, 5.319], [4.513, 1.288, 0.483], [6.894, 6.156, 7.851], [2.417, 1.826, 6.319], [9.276, 1.433, 6.549], [0.463, 2.357, 5.444], [3.002, 2.117, 3.542], [7.725, 2.94, 4.779], [7.353, 1.73, 0.188], [2.526, 4.851, 4.708], [4.409, 7.273, 7.198], [7.492, 0.174, 2.01], [5.335, 2.266, 5.054]], "N": [[3.928, 2.009, 7.911], [3.948, 1.306, 1.384], [6.917, 8.429, 0.053], [8.553, 8.329, 7.712], [3.639, 8.656, 3.44], [2.107, 6.789, 4.315], [6.838, 6.465, 3.581], [6.166, 8.561, 7.289], [1.347, 4.912, 8.474], [9.055, 3.924, 7.273], [6.809, 0.766, 5.671], [8.633, 1.544, 7.336], [2.789, 3.509, 0.49], [5.833, 8.123, 2.058], [5.508, 0.809, 3.417], [0.478, 7.097, 9.365], [0.675, 5.805, 6.151], [4.503, 8.537, 9.225], [3.965, 5.08, 7.131], [9.289, 6.484, 3.971], [7.921, 5.124, 5.441], [2.9, 6.787, 8.773], [3.38, 4.308, 4.709], [5.583, 8.357, 4.844], [5.736, 2.841, 2.118], [8.398, 7.293, 1.824], [7.406, 2.458, 3.945], [4.541, 6.408, 3.629], [1.022, 2.463, 8.592], [5.839, 4.285, 4.212], [6.768, 3.2, 6.581], [1.121, 6.395, 2.008]]}}, "run_times": ["melt and quenches on learned NEPs in LAMMPS, and an anneal on PET-MAD-S 1.6, 6 runs (124 to 128 atoms): 4,509 to 8,427 s each on 4 vCPUs (AMD EPYC, Intel Xeon).", "r²SCAN+rVV10 relaxation in VASP, 6 runs (124 to 128 atoms): 323 to 902 s each on 16 vCPUs (AMD EPYC, Intel Xeon).", "r²SCAN response to a field in VASP, 4 runs (124 to 128 atoms): 588 to 1,208 s each on 16 vCPUs (AMD EPYC).", "r²SCAN+rVV10 force constants in VASP, 3 runs (126 to 128 atoms): 533 to 1,101 s each on 16 vCPUs (AMD EPYC).", "r²SCAN+rVV10 elastic constants in VASP, 5 runs (124 to 128 atoms): 646 to 1,423 s each on 16 vCPUs (AMD EPYC).", "HSE06 levels in VASP, 4 runs (124 to 128 atoms): 36 to 88 s each on 16 vCPUs (AMD EPYC, Intel Xeon).", "r²SCAN optical spectrum in VASP, 4 runs (124 to 128 atoms): 302 to 369 s each on 16 vCPUs (AMD EPYC, Intel Xeon).", "r²SCAN+rVV10 force constants in VASP, with no result: 423 s on 16 vCPUs (Intel Xeon).", "r²SCAN+rVV10 elastic constants in VASP, with no result: 490 s on 16 vCPUs (AMD EPYC)."]}